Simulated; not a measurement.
{"formula": "Ca2RuH6", "space_group": "Fm-3m", "property": "refractive index and optical absorption", "method": {"name": "r²SCAN by independent particles, moved to HSE06's gap, without excitons, local fields, phonons or spin–orbit coupling", "program": "our DFT code", "known_error": "In our tests on 54 crystals with direct gaps over 1.2 eV, it missed the refractive index measured below the gap by 3% on average, while Abbe numbers were about a quarter too high, and absorption near the edge was often only half the measured."}, "notes": ["If this gap lies between the filled and the empty d levels of Ru, excitations within that shell can absorb light far below it.", "The onsets share the error of HSE06's gap. In our tests on 13 compounds of Ru, Rh or Os without moments, to which it gave under 2.3 eV, HSE06's gap was always wider than the measured one, by 0.35 eV on average.", "The remaining notes are on the crystal's structure and ground state.", "The gap in r²SCAN is typically 20 to 30% too narrow, by our tests."], "caution": "Some of these results are doubtful; see the notes after them.", "values": {"refractive_index_at_long_wavelengths": 2.07, "electronic_permittivity": 4.29, "refractive_index_at_589_nm": 2.13, "abbe_number": 27, "onset_of_direct_absorption_at_1_per_μm_eV": 4.52, "onset_above_band_gap_eV": 0.62, "onset_of_direct_absorption_at_10_per_μm_eV": 5.35, "direct_absorption_at_589_nm_per_μm": 0, "efficiency_of_an_ideal_solar_cell_0.5_μm_thick_by_direct_absorption_percent": 0.0}, "structure": {"cell": {"a": 7.186}, "sites": [["Ca", "8c", 0.25, 0.25, 0.25], ["Ru", "4a", 0, 0, 0], ["H", "24e", 0.237, 0, 0]], "relaxed_in": "r²SCAN", "starting_structure": "a calculated one from the Materials Project"}, "ground_state": {"method": "r²SCAN", "program": "our DFT code", "energy_above_hull_meV_per_atom": 0, "magnetic_order": "none"}, "repeats": [{"of": "an absorption spectrum", "report": ["Optical spectrum by independent particles, in VASP with r²SCAN, on the structure that r²SCAN relaxed in our DFT code, without excitons, local fields, phonons or spin–orbit coupling. It takes from our DFT code what the highest bands add to ε₁. VASP's own direct gap at our DFT code's k-point is 2.84 eV, against 2.84 in our DFT code. VASP's spectrum is moved to the first run's gaps in HSE06, which weren't repeated here.", "It gives: Kane energy of the transition across the least direct gap, 0.00 eV; photon energy at which absorption reaches 1 per μm, 4.52 eV; height of the onset of absorption above the band gap, 0.62 eV; absorption coefficient at 589 nm, 0.00 per μm; spread of the onset of absorption between polarisations, 0.00 eV; refractive index at 589 nm, 2.13; birefringence at 589 nm, 0.000; electronic permittivity by independent particles, 4.30; Abbe number, 27.5; long-wave birefringence by independent particles, 0.000; limiting solar efficiency of a film 500 nm thick, 0.0%."]}], "notes_on_the_results": {"notes": ["Every transition is moved up by 1.07 eV, which makes the least direct gap 3.91 eV, as in HSE06. That is also its band gap.", "The transition across r²SCAN's least direct gap, at X, is forbidden or nearly so: its Kane energy 2|p|²/m is under 0.01 eV. The first transition at that point whose mean Kane energy is 1 eV or more lies 1.68 eV higher.", "Direct absorption that is under 1 per μm, but can still matter in a thick piece, begins at the least direct gap of 3.91 eV.", "Up to 11 eV, the mean ε₂, smoothed, has peaks of 10 at 6.9 eV, 6.3 at 9.1 eV and 6.4 at 10.5 eV.", "Spin–orbit coupling, which is left out, narrows the band gap by 0.05 eV, and may move the onsets by as much."]}, "run_times": {"this_property": ["Our DFT code, HSE06 single point with band energies (9 atoms, 5×5×5 k-mesh, bands at 3 k-points): 8 s on 16 vCPUs (AMD EPYC).", "Our DFT code, r²SCAN single point with independent-particle optics, 2 runs (9 atoms, 6×6×6 k-mesh): 5 s (1 k-point for the optics, 29 empty bands) and 12 s (38 empty bands) on 4 vCPUs (AMD EPYC).", "Together these used 3.3 vCPU-minutes."]}}